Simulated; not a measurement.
{"formula": "Sc4Mg5", "space_group": "I4/mmm", "property": "orbital make-up of the electronic states", "method": {"name": "r²SCAN, with Löwdin's projections of the states", "program": "our DFT code", "known_error": "In our tests on 61 crystals, our DFT code and VASP agreed within 0.05 eV on a centre and 1 point on a share nine times in ten, but another choice of orbitals often changes a share by 10 to 60% of itself, and typically moves a centre by 0.1 eV, or by 0.3 for an early metal's d and 0.7 for a metal's p."}, "notes": ["Our DFT code projects the states on free atoms' orbitals, made orthogonal by Löwdin's method, and our own script averages over energy, so counts and shares are approximate.", "A shell's centre is the mean energy of the middle 80% of its filled states, over all its element's atoms, and its marks are the means around their 10% and 90% points. Its count includes its share of the bonds, so a formally empty shell has one too.", "Energies are from the Fermi level, and states are counted down to −17 eV. A shell may have gaps between its marks, so its centre is a mean and needn't be a level. Weight in a distant band can pull a mark far out, and the centre too.", "Densities of states are of both spins, and are converged to about 5%, except beside narrow peaks and in dips. Those at the Fermi level are averaged over about 0.1 eV, so beside a steep edge they take in its tail.", "The rest of the states lies in shells that aren't named, such as most elements' outer s, or in no orbital, as between the atoms. Most metals' empty p shells aren't projected on, so their neighbours' counts and shares take in part of that weight.", "The d shell of Sc is wide enough to take in part of the neighbours' states, so its weight in the filled states and at the Fermi level can be too high."], "caution": "The crystal's structure or ground state is in some doubt; see the notes after the results.", "structure": {"cell": {"a": 9.491, "c": 4.707}, "sites": [["Sc", "8i", 0.3328, 0, 0], ["Mg", "2a", 0, 0, 0], ["Mg", "8h", 0.3352, 0.3352, 0]], "relaxed_in": "r²SCAN", "starting_structure": "a calculated one from the Alexandria database"}, "values": {"filled_shells": {"Sc 3d": {"electrons_per_atom": 2.1, "centre_eV": -0.86, "lower_mark_eV": -2.4, "upper_mark_eV": -0.2}}, "states_at_the_fermi_level_per_eV_per_atom": 0.62, "mean_states_per_eV_per_atom_in_ranges_from_the_fermi_level": {"−1.5 to 0 eV": 0.79, "−0.3 to 0 eV": 0.82, "0 to 0.3 eV": 0.66, "0 to 1.5 eV": 0.89}, "shares_at_the_fermi_level_percent": {"Sc 3d": 70, "the rest": 30}, "states_at_the_fermi_level_per_eV_per_atom_of_its_element": {"Sc 3d": 0.97}}, "ground_state": {"method": "r²SCAN", "program": "our DFT code", "energy_above_hull_meV_per_atom": 12, "magnetic_order": "antiferromagnetic"}, "notes_on_the_results": {"notes": ["Within 1.5 eV of the Fermi level the density of states, per eV and atom and averaged over about 0.1 eV, is highest (1.11) at +1.30 eV. Within 1.5 eV of the Fermi level it is lowest (0.51) at −1.40 eV.", "The remaining notes are on the crystal's structure and ground state.", "DFT often gives a metal weak moments that the real one lacks, so this one's may not be real."]}, "run_times": {"this_property": ["Our DFT code, r²SCAN single point with density of states (18 atoms, 128 k-points, 686-point k-mesh for the density of states, spin-polarised): 58 s on 16 vCPUs (AMD EPYC)."]}}